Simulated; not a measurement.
{"formula": "URuH6", "space_group": "R-3m", "property": "magnetic ground state among collinear orders", "method": {"name": "r²SCAN", "program": "dft", "known_error": "On compounds of Ce, Yb and the actinides in our tests, it told rightly whether a magnet has a net moment or is an antiferromagnet in 29 of 41, and gave moments to 30 of 43 that have no magnetic order. Its competing phases and elements may have used any of our builds. Put on one zero, their energies agreed within 0.13 meV per atom in nine of ten, but about one magnetic run in fifty ended in another state."}, "notes": ["The moments are spins alone, and a site's is that within a sphere whose radius is about 0.4 of its atom's shortest bond.", "The values with spin–orbit coupling rest on a further run, with no atom moved and the spins started along c. All the others leave it out. A small change in an actinide's spin doesn't show that the coupling matters little.", "A partly filled 5f shell has several states in r²SCAN, and a calculation can end in one that is up to 0.1 eV per atom above the lowest, with another gap and another ranking of the magnetic orders.", "The moments on uranium are the spins alone, without the orbital moment, which opposes the spin and is usually as large or larger. The real moments on uranium, and their order, may be quite different, or they may vanish.", "r²SCAN puts the filled 5f levels of uranium too high and the empty ones too low, so the real gap may be much wider than r²SCAN's."], "caution": "Some of these results are doubtful; see the notes after them.", "values": {"magnetic_order": "ferromagnetic", "kind_of_order_is_decided_in_this_method": false, "net_moment_μB_per_formula_unit": 2.0, "magnetisation_T": 0.36, "site_moments_μB": {"U": 1.81, "Ru": -0.06}, "with_spin_orbit": {"sizes_of_spin_moments_μB": {"U": 1.7}, "net_spin_moment_μB_per_formula_unit": 1.91}, "without_it_on_the_same_k_points": {"sizes_of_spin_moments_μB": {"U": 1.81}, "net_spin_moment_μB_per_formula_unit": 2.0}, "list_of_orders_from_another_structure_or_filling": [{"order": "spins opposed in 2/3 of the U–U pairs at 4.40 Å, half at 4.60 Å and half at 6.37 Å", "energy_meV_per_magnetic_atom": -45}, {"order": "spins opposed in 2/3 of the U–U pairs at 4.40 Å, 1/3 at 4.60 Å and 2/3 at 6.37 Å", "energy_meV_per_magnetic_atom": -45}, {"order": "spins opposed in 2/3 of the U–U pairs at 4.40 Å, 1/3 at 4.60 Å and all at 6.37 Å", "energy_meV_per_magnetic_atom": -41}, {"order": "spins opposed in 2/3 of the U–U pairs at 4.40 Å, 2/3 at 4.60 Å and none at 6.37 Å", "energy_meV_per_magnetic_atom": -39}, {"order": "parallel spins", "energy_meV_per_magnetic_atom": 0}]}, "structure": {"cell": {"a": 4.409, "c": 11.478}, "sites": [["U", "3a", 0, 0, 0], ["Ru", "3b", 0, 0, 0.5], ["H", "18h", 0.1521, 0.8479, 0.2483]], "relaxed_in": "r²SCAN", "starting_structure": "a calculated one from the Alexandria database"}, "ground_state": {"method": "r²SCAN", "program": "dft", "energy_above_hull_meV_per_atom": 2}, "notes_on_the_results": {"notes": ["Opposed spins lay about as low or lower in the rougher runs, and that order may not have been relaxed in the structure by which parallel spins then gained, so the kind of order isn't decided.", "By their coarse meshes of k-points, the list's energies can be several meV off.", "This is the lowest state found from seven collinear starts. The list's distances and energies, per U, are from rougher runs with fewer k-points, on the structure to which parallel spins first relaxed. With the two compared states relaxed and with the full k-points, the best other state (spins opposed in 2/3 of the pairs at 4.40 Å, 1/3 at 4.60 Å and 2/3 at 6.37 Å) lies 1.6 meV per U higher. The list leaves out further states, from +70 up. In the list, the state at 0 is a metal.", "Parallel spins gain 59 meV per U by a distortion that changes the crystal's symmetry, to which an opposed order led, and the comparison allows for that. Much of that gain may come from another filling of the f orbitals, and not from the atoms' moves.", "A distortion to a lower symmetry strains the crystal by up to 2.0% and shifts atoms by up to 0.05 Å, which is averaged out in the structure that is given. Before that averaging, U has 12 H (8 at 2.40 and 4 at 2.44 Å).", "The list is from before parallel spins gained 59 meV per U, so its differences hold much of that gain, and aren't couplings of the spins."]}}